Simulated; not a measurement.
{"formula": "Ca2Ag3Sn2", "space_group": "C2/m", "property": "plasma frequency and Fermi velocity", "method": {"name": "r²SCAN", "program": "The DFT code and BoltzTraP2 26.3.1", "known_error": "In our tests on 28 metals, its plasma frequencies missed the measured ones by 13% in the median and were mostly too high, most of all in the magnets Fe and FeSn, at 1.7 and 2.6 times the measured."}, "notes": ["BoltzTraP2 interpolated the bands from 951 irreducible k-points. The sums over the Fermi surface are at 300 K, without spin–orbit coupling. The plasma frequency is Drude's, unscreened. All electrons are taken to have one mean free path λ, which isn't calculated. Correlations that make electrons heavier are left out."], "values": {"plasma_frequency_eV": 3.81, "rms_fermi_velocity_1e5_m_per_s": 7.54, "resistivity_times_mean_free_path_1e-16_ohm_m2": 27.2, "lowest_plasma_frequency_eV": 2.65, "highest_plasma_frequency_eV": 4.43, "resistivity_times_mean_free_path_along_best_axis_1e-16_ohm_m2": 20.3, "resistivity_times_mean_free_path_along_worst_axis_1e-16_ohm_m2": 50.5}, "structure": {"cell": {"a": 11.168, "b": 4.622, "c": 7.122, "beta": 113.96}, "sites": [["Ca", "4i", 0.3549, 0, 0.2486], ["Ag", "2a", 0, 0, 0], ["Ag", "4i", 0.0992, 0, 0.4294], ["Sn", "4i", 0.3576, 0, 0.7776]], "relaxed_in": "r²SCAN", "starting_structure": "a calculated one from the Alexandria database"}, "ground_state": {"method": "r²SCAN", "program": "dft", "energy_above_hull_meV_per_atom": 84, "magnetic_order": "none"}, "notes_on_the_results": {"notes": ["The plasma frequency is 4.43 eV along b, 4.10 at 16° from [101] and 2.65 at 11° from [10−1], with a root mean square of 3.81. On their own k-mesh, these sums have 0.23 states per eV and atom at the Fermi level.", "The resistivity times λ is 20.3 × 10⁻¹⁶ Ω m² along b, 24.4 at 7° from [101] and 50.5 at 20° from [10−1], with a harmonic mean of 27.2."]}, "run_times": {"this_property": ["r²SCAN single point with band energies, 5 runs (7 atoms, 288 k-points): from 9 s (bands at 134 k-points) to 19 s (bands at 951 k-points) on 16 vCPUs (AMD EPYC), summing to 76 s.", "BoltzTraP2, band interpolation and Boltzmann transport, 3 runs (7 atoms, 4 bands): from 7 s (134 irreducible k-points) to 11 s (951 irreducible k-points) on 4 vCPUs (AMD EPYC), summing to 27 s.", "Together these used 22 vCPU-minutes."]}}